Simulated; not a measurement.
{"formula": "Na5Al(PO4)2F2", "space_group": "P-3", "property": "band gap", "method": {"name": "HSE06, without phonons or spin–orbit coupling, but for the values that name the coupling", "program": "dft"}, "values": {"band_gap_eV": 6.68, "gap_type": "direct", "valence_top_at": "Γ", "conduction_bottom_at": "Γ", "least_direct_gap_eV": 6.68, "band_gap_with_spin_orbit_eV": 6.68}, "structure": {"cell": {"a": 10.439, "c": 6.58}, "sites": [["Na", "1a", 0, 0, 0], ["Na", "1b", 0, 0, 0.5], ["Na", "2d", "1/3", "2/3", 0.0862], ["Na", "2d", "1/3", "2/3", 0.5249], ["Na", "3e", 0.5, 0, 0], ["Na", "6g", 0.1452, 0.3152, 0.2666], ["Al", "3f", 0.5, 0, 0.5], ["P", "6g", 0.1843, 0.3705, 0.75], ["O", "6g", 0.0787, 0.6498, 0.7018], ["O", "6g", 0.0975, 0.201, 0.7436], ["O", "6g", 0.1277, 0.4316, 0.5782], ["O", "6g", 0.1746, 0.4316, 0.9562], ["F", "6g", 0.1376, 0.6176, 0.3105]], "relaxed_in": "r²SCAN", "starting_structure": "a calculated one from the Materials Project"}, "ground_state": {"method": "r²SCAN", "program": "dft", "energy_above_hull_meV_per_atom": 0, "band_gap_eV": 5.56, "magnetic_order": "none"}, "notes_on_the_results": {"notes": ["Spin–orbit coupling doesn't change the gap in r²SCAN on this structure, and so is taken not to change HSE06's."], "on_the_method": {"known_error": "In our tests on 19 crystals other than halides to which it gave over 6 eV, HSE06 missed the measured gap, mostly an edge of absorption, by 0.65 eV on average, and was usually too narrow."}}, "run_times": {"this_property": ["HSE06 single point with band energies (54 atoms, 9 k-points, bands at 3 k-points): 44 s on 16 vCPUs (AMD EPYC).", "r²SCAN+SOC single point with band energies (54 atoms, 18 k-points, with a search for the band edges over many further k-points): 35 s on 16 vCPUs (AMD EPYC).", "Together these used 21 vCPU-minutes.", "Of these, the runs added for a study of the band edges with spin–orbit coupling (methods run: r²SCAN+SOC) used 9.3 vCPU-minutes.", "A calculation may also rest on runs that weren't added for it."]}}